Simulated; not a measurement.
{"formula": "Ta2CoAs", "space_group": "P2_1/m", "property": "plasma frequency and Fermi velocity", "method": {"name": "r²SCAN", "program": "The DFT code and BoltzTraP2 26.3.1", "known_error": "In our tests on 28 metals, its plasma frequencies missed the measured ones by 13% in the median and were mostly too high, most of all in the magnets Fe and FeSn, at 1.7 and 2.6 times the measured."}, "notes": ["BoltzTraP2 interpolated the bands from 1258 irreducible k-points. The sums over the Fermi surface are at 300 K, without spin–orbit coupling. The plasma frequency is Drude's, unscreened. All electrons are taken to have one mean free path λ, which isn't calculated. Correlations that make electrons heavier are left out.", "These are the figures of the magnetic order that is given, and can change much with that order.", "The remaining notes are on the crystal's structure and ground state.", "r²SCAN puts the magnetic metals Cr, Fe and Co too low in energy beside many of their compounds, so one that has been made can seem unstable, most of all where that element is among its competing phases.", "r²SCAN can give a metal moments that are too large, or that the real one lacks, and can choose the wrong order."], "values": {"plasma_frequency_eV": 3.13, "rms_fermi_velocity_1e5_m_per_s": 3.56, "resistivity_times_mean_free_path_1e-16_ohm_m2": 18.9, "lowest_plasma_frequency_eV": 2.48, "highest_plasma_frequency_eV": 4.0, "resistivity_times_mean_free_path_along_best_axis_1e-16_ohm_m2": 12.0, "resistivity_times_mean_free_path_along_worst_axis_1e-16_ohm_m2": 28.5, "spin_polarisation_of_current_percent": 22}, "structure": {"cell": {"a": 5.042, "b": 3.587, "c": 7.155, "beta": 109.93}, "sites": [["Ta", "2e", 0.2062, 0.25, 0.418], ["Ta", "2e", 0.7415, 0.25, 0.9352], ["Co", "2e", 0.1357, 0.25, 0.795], ["As", "2e", 0.6293, 0.25, 0.2882]], "relaxed_in": "r²SCAN", "starting_structure": "a calculated one from the Alexandria database"}, "ground_state": {"method": "r²SCAN", "program": "dft", "energy_above_hull_meV_per_atom": 47, "magnetic_order": "ferromagnetic"}, "notes_on_the_results": {"notes": ["The plasma frequency is 4.00 eV along b, 2.70 at 10° from a and 2.48 at 10° from the normal to the ab plane, with a root mean square of 3.13.", "The resistivity times λ is 12.0 × 10⁻¹⁶ Ω m² along b, 24.8 at 13° from a and 28.5 at 13° from the normal to the ab plane, with a harmonic mean of 18.9.", "The mean plasma frequency is 2.45 eV for the majority spin and 1.96 eV for the minority spin, which add in squares. In these sums the two spins have 0.26 and 0.19 states per eV and atom, with root-mean-square velocities of 3.64 and 3.44 × 10⁵ m/s. With one relaxation time, the current's spin polarisation is 22%, in favour of the majority spin."]}, "run_times": {"this_property": ["r²SCAN single point with band energies, 6 runs (8 atoms, 756 k-points, spin-polarised): from 29 s (bands at 445 k-points) to 35 s (bands at 320 k-points) on 16 vCPUs (AMD EPYC), summing to 3.2 min.", "BoltzTraP2, band interpolation and Boltzmann transport, 3 runs (8 atoms, 12 bands): from 8 s (180 irreducible k-points) to 14 s (1,258 irreducible k-points) on 4 vCPUs (AMD EPYC), summing to 30 s.", "Together these used 54 vCPU-minutes."]}}